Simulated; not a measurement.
{"series": "Capture at the levels of N_i–O_i in 4H-SiC", "what_changes": "the charge", "about": "These values are gathered from the members' own records, and the series may have further members that aren't given here. A pair of members is compared in the methods that have both. The methods disagree on it if two put it in opposite orders, each by more than any stated margin, and it's otherwise too close to tell if one is within that margin. Signs are counted likewise. A percentage is null where the mean size is within the margin. Agreement between methods doesn't show that they're right.", "quantities": [{"quantity": "the level above the valence band, in eV", "methods_and_checks": ["DFT, in supercells of 120 to 224 sites, with the screened hybrid HSE06, r²SCAN with 1/ε∞ of exact exchange (DD-r²SCAN), the middle-range hybrid HISS and plain r²SCAN. Each has its own band edges and its own curves, along the line between the two charges' minima. A small v is a vacancy. HSE06's levels passed their lab check, missing 55 measured ones, mostly in Si, Ge and GaN, by 0.13 eV on average (10% of the gap), while HISS's and r²SCAN's failed it. HSE06's differences within a host missed by 0.14 eV, nearly their own mean size, its only three in oxides were about 0.4 eV too shallow, and no gate oxide or silicon nitride was checked."], "members": [{"member": "(+2/+1)", "HSE06": 0.41, "DD-r²SCAN": 0.55, "HISS": 0.54, "r²SCAN": 0.15}, {"member": "(0/-1)", "note": "0 is never the stable charge.", "HSE06": 1.28, "DD-r²SCAN": 1.42, "HISS": 1.47, "r²SCAN": 0.97}], "agreement": {"margin": 0.03, "all methods": {"on_each_member's_sign": {"agree": 2, "disagree": 0}, "on_each_pair's_order": {"disagree": 0}}, "DD-r²SCAN against HSE06": {"on_each_member's_sign": {"agree": 2, "disagree": 0}, "on_each_pair's_order": {"disagree": 0}, "mean_difference": 0.14, "mean_absolute_difference_as_percent_of_the_mean_size": 16.6, "mean_absolute_difference_in_changes_between_members_as_percent_of_their_mean_size": 0.0}, "HISS against HSE06": {"on_each_member's_sign": {"agree": 2, "disagree": 0}, "on_each_pair's_order": {"disagree": 0}, "mean_difference": 0.16, "mean_absolute_difference_as_percent_of_the_mean_size": 18.9, "mean_absolute_difference_in_changes_between_members_as_percent_of_their_mean_size": 6.9}, "r²SCAN against HSE06": {"on_each_member's_sign": {"agree": 2, "disagree": 0}, "on_each_pair's_order": {"disagree": 0}, "mean_difference": -0.285, "mean_absolute_difference_as_percent_of_the_mean_size": 33.7, "mean_absolute_difference_in_changes_between_members_as_percent_of_their_mean_size": 5.7}}}, {"quantity": "the mean of the two charges' relaxation energies, in eV", "methods_and_checks": ["DFT, in supercells of 120 to 224 sites, with the screened hybrid HSE06, r²SCAN with 1/ε∞ of exact exchange (DD-r²SCAN), the middle-range hybrid HISS and plain r²SCAN. Each has its own band edges and its own curves, along the line between the two charges' minima. A small v is a vacancy. These missed their lab check: 20 in HSE06, mostly in GaN, were too large by 0.17 eV on average (53% of their mean), as an offset and not a factor, though changes within a host were good to 28%."], "members": [{"member": "(+2/+1)", "HSE06": 0.43, "DD-r²SCAN": 0.42, "HISS": 0.46, "r²SCAN": 0.37}, {"member": "(0/-1)", "note": "0 is never the stable charge.", "HSE06": 0.52, "DD-r²SCAN": 0.53, "HISS": 0.59, "r²SCAN": 0.46}], "agreement": {"margin": 0.03, "all methods": {"on_each_member's_sign": {"agree": 2, "disagree": 0}, "on_each_pair's_order": {"disagree": 0}}, "DD-r²SCAN against HSE06": {"on_each_member's_sign": {"agree": 2, "disagree": 0}, "on_each_pair's_order": {"disagree": 0}, "mean_difference": 0.0, "mean_absolute_difference_as_percent_of_the_mean_size": 2.1, "mean_absolute_difference_in_changes_between_members_as_percent_of_their_mean_size": 22.2}, "HISS against HSE06": {"on_each_member's_sign": {"agree": 2, "disagree": 0}, "on_each_pair's_order": {"disagree": 0}, "mean_difference": 0.05, "mean_absolute_difference_as_percent_of_the_mean_size": 10.5, "mean_absolute_difference_in_changes_between_members_as_percent_of_their_mean_size": 44.4}, "r²SCAN against HSE06": {"on_each_member's_sign": {"agree": 2, "disagree": 0}, "on_each_pair's_order": {"disagree": 0}, "mean_difference": -0.06, "mean_absolute_difference_as_percent_of_the_mean_size": 12.6, "mean_absolute_difference_in_changes_between_members_as_percent_of_their_mean_size": 0.0}}}, {"quantity": "the classical barrier to capturing a hole, in eV, where the level is in the gap and the curves give one under 2.5", "methods_and_checks": ["DFT, in supercells of 120 to 224 sites, with the screened hybrid HSE06, r²SCAN with 1/ε∞ of exact exchange (DD-r²SCAN), the middle-range hybrid HISS and plain r²SCAN. Each has its own band edges and its own curves, along the line between the two charges' minima. A small v is a vacancy. These missed their lab check: half of 16 in HSE06 were 0.12 to 2.3 eV where the measured activation energy is under 0.09, so a high one doesn't show that the real capture is slow."], "members": [{"member": "(+2/+1)", "HSE06": 0.0, "DD-r²SCAN": 0.01, "HISS": 0.0, "r²SCAN": 0.03}, {"member": "(0/-1)", "note": "0 is never the stable charge. HSE06's, DD-r²SCAN's, HISS's and r²SCAN's rest on an extended curve."}]}]}